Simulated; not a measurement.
{"formula": "KBaInBr6", "space_group": "P-31c", "property": "relaxed structure and formation energy", "method": {"name": "r²SCAN+rVV10", "program": "dft"}, "notes": ["A learned potential took the relaxation's first steps, and DFT finished it. No distortion of lower symmetry was looked for, except any that an order of spins or orbitals brings, so the crystal may be unstable against one.", "The hull is built from a list of measured and predicted phases of these elements, in the same method. Most of those were relaxed by a learned potential and then loosely by DFT, which in a few left the potential's cell as it was.", "The formation energy is relative to bcc K, bcc Ba, fcc In and solid Br₂.", "Our list of phases has no other structure of this formula, so none was compared.", "The gap of a halide in r²SCAN+rVV10 is typically 25 to 35% too narrow, by our tests."], "values": {"formation_energy_eV_per_atom": -1.682, "energy_above_hull_meV_per_atom": 65, "cohesive_energy_eV_per_atom": 3.31, "band_gap_eV": 3.22, "gap_is_direct": true, "least_direct_gap_eV": 3.22, "density_g_per_cm3": 3.85, "volume_Å3_per_atom": 36.96, "magnetic_order": "none", "dimensions_of_bonding": 3, "is_polar": false, "nearest_neighbours_Å": {"In–Br": 2.69, "Ba–Br": 3.22, "K–Br": 3.25}, "neighbours": {"K": "6 Br at 3.25 Å [KBr₆ octahedron, angles 82 to 98°]", "Ba": "6 Br at 3.22 Å [BaBr₆ octahedron, angles 73 to 98°]", "In": "6 Br at 2.69 Å [InBr₆ octahedron]", "Br": "1 In at 2.69 Å, 1 Ba at 3.22 Å and 1 K at 3.25 Å"}, "lowest_mixture_of_other_formulas": [{"formula": "KInBr4", "space_group": "Pnna", "share_of_atoms": 0.667, "formation_energy_eV_per_atom": -1.342, "structure_is_from": "the Materials Project"}, {"formula": "BaBr2", "space_group": "Pnma", "share_of_atoms": 0.333, "formation_energy_eV_per_atom": -2.556, "structure_is_from": "the Materials Project"}], "energy_above_that_mixture_meV_per_atom": 65}, "structure": {"cell": {"a": 7.774, "c": 12.712}, "sites": [["K", "2b", 0, 0, 0], ["Ba", "2c", "1/3", "2/3", 0.25], ["In", "2d", "2/3", "1/3", 0.25], ["Br", "12i", 0.0515, 0.3859, 0.6264]], "relaxed_in": "r²SCAN+rVV10", "before_relaxation": {"source": "a calculated one from the Alexandria database", "space_group": "P-31c", "cell": {"a": 7.883, "c": 13.553}, "sites": [["K", "2b", 0, 0, 0], ["Ba", "2c", "1/3", "2/3", 0.25], ["In", "2d", "2/3", "1/3", 0.25], ["Br", "12i", 0.05, 0.3877, 0.6321]]}}, "notes_on_the_results": {"notes": ["Through its 6 Br, Ba shares edges with 3 In. Through its 6 Br, In shares edges with 3 Ba. That count leaves out K.", "No moments survive from a start with parallel spins.", "The band gap is direct, at Γ."], "on_the_method": {"known_error": "On compounds with a large volume per atom in our tests, it missed measured formation enthalpies by 0.06 eV per atom and volumes by 1.7% on average. Its competing phases and elements may have used any of our builds. Put on one zero, their energies agreed within 0.13 meV per atom in nine of ten, but about one magnetic run in fifty ended in another state."}}, "run_times": {"relaxation_and_ground_state": ["The learned potential PET-MAD, first guess at the structure, which DFT may not use (18 atoms): 12 s on 4 vCPUs (Intel Xeon).", "r²SCAN+rVV10 single point (18 atoms, 18 k-points, spin-polarised): 38 s on 4 vCPUs (Intel Xeon).", "r²SCAN+rVV10 relaxation, 2 runs (18 atoms): 7 s (75 k-points, 2 steps) and 19 s (18 k-points, 6 steps) on 16 vCPUs (Intel Xeon).", "r²SCAN+rVV10 single point with band energies, 2 runs (18 atoms, 18 k-points): 16 s (bands at 32 k-points) and 19 s (bands at 16 k-points) on 16 vCPUs (Intel Xeon).", "Together these used 20 vCPU-minutes."]}}